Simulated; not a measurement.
{"formula": "Bi2TaO5F", "space_group": "Pca2_1", "property": "refractive index and optical absorption", "method": {"name": "r²SCAN by independent particles, moved to HSE06's gap, without excitons, local fields, phonons or spin–orbit coupling", "program": "dft", "known_error": "In our tests on 54 crystals with direct gaps over 1.2 eV, it missed the refractive index measured below the gap by 3% on average, while Abbe numbers were about a quarter too high, and absorption near the edge was often only half the measured."}, "notes": ["If p, d or f levels of Bi form a band edge, spin–orbit coupling mixes them, which can brighten a weak or forbidden transition, though not one that parity forbids, and can shrink the spread between polarisations.", "The onsets share the error of HSE06's gap. In our tests on 25 oxides of early transition metals to which it gave 2 to 4 eV, HSE06 missed the measured gap, mostly an edge of absorption, by 0.4 eV on average, and was usually too wide.", "The remaining notes are on the crystal's structure and ground state.", "With spin–orbit coupling a gap in r²SCAN is usually too narrow, so it needn't be nearer the real one than the gap without."], "caution": "Some of these results are doubtful; see the notes after them.", "structure": {"cell": {"a": 5.419, "b": 16.656, "c": 5.422}, "sites": [["Bi", "4a", 0.0014, 0.0759, 0], ["Bi", "4a", 0.0253, 0.577, 0.4605], ["Ta", "4a", 0.0077, 0.7506, 0.006], ["O", "4a", 0.0737, 0.6408, 0.0214], ["O", "4a", 0.2186, 0.7833, 0.2896], ["O", "4a", 0.2207, 0.2487, 0.2289], ["O", "4a", 0.2402, 0.5007, 0.7285], ["O", "4a", 0.2487, 0.9964, 0.7543], ["F", "4a", 0.0479, 0.1203, 0.5054]], "relaxed_in": "r²SCAN", "starting_structure": "a guess, made by putting other elements into another crystal's structure, and relaxing or resizing it with learned potentials"}, "values": {"refractive_index_at_long_wavelengths": 2.23, "electronic_permittivity": 4.96, "refractive_index_at_589_nm": 2.29, "refractive_index_at_589_nm_by_polarisation": {"along a": 2.33, "along b": 2.22, "along c": 2.32}, "birefringence_at_long_wavelengths": 0.1, "birefringence_at_589_nm": 0.111, "abbe_number": 27, "onset_of_direct_absorption_at_1_per_μm_eV": 4.59, "onset_above_band_gap_eV": 0.64, "onset_of_direct_absorption_at_10_per_μm_eV": 4.96, "direct_absorption_at_589_nm_per_μm": 0, "efficiency_of_an_ideal_solar_cell_0.5_μm_thick_by_direct_absorption_percent": 0.0}, "ground_state": {"method": "r²SCAN", "program": "dft", "energy_above_hull_meV_per_atom": 0, "magnetic_order": "none"}, "notes_on_the_results": {"notes": ["Every transition is moved up by 0.92 eV, which makes the least direct gap 3.96 eV, as in HSE06. That is also its band gap.", "The transition across r²SCAN's least direct gap, at Γ, is weak: its Kane energy 2|p|²/m is 0.01 eV, as a mean over polarisations (0.00 along a, 0.00 along b and 0.03 along c). Several states lie at each end, and the Kane energy is summed over those at one end. The first transition at that point whose mean Kane energy is 1 eV or more lies 0.71 eV higher.", "Direct absorption that is under 1 per μm, but can still matter in a thick piece, begins at the least direct gap of 3.96 eV.", "Some polarisation reaches 1 per μm at 4.52 eV, and at 4.68 eV all of them do, a spread of 0.16 eV. By axis, it is first reached at 4.68 eV along a, 4.52 eV along b and 4.63 eV along c.", "Up to 11 eV, the mean ε₂, smoothed by 0.1 eV, has a peak of 9.5 at 6.9 eV.", "Spin–orbit coupling, which is left out, narrows the least direct gap by 0.59 eV, and may move the onsets by as much.", "The remaining notes are on the crystal's structure and ground state.", "The ground state's band edges weren't searched for again with spin–orbit coupling, so its gap with that may be too wide.", "Without spin–orbit coupling, a wide gap in r²SCAN of an oxide of Bi is typically within about 10% of the measured edge of absorption."]}, "run_times": {"this_property": ["HSE06 single point with band energies (36 atoms, 12 k-points, bands at 3 k-points): 48 s on 16 vCPUs (AMD EPYC).", "r²SCAN single point with independent-particle optics (36 atoms, 32 k-points, 16-point k-mesh for the optics, 286 bands, k·p interpolation between the k-points): 3.8 min on 4 vCPUs (AMD EPYC).", "r²SCAN single point with independent-particle optics (36 atoms, 32 k-points, 1 k-point for the optics, 76 empty bands): 82 s on 4 vCPUs (AMD EPYC).", "Together these used 33 vCPU-minutes."]}}